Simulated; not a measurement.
{"formula": "C12H8P8", "space_group": "P-1", "property": "relaxed structure and formation energy", "method": {"name": "r²SCAN+rVV10", "program": "dft", "known_error": "On molecular and organic crystals with hydrogen in our tests, none with a Hubbard U, it put 14 formation energies 0.1 eV per atom below their measured enthalpies, and made volumes 5% too small, on average. Its competing phases and elements may have used any of our builds. Put on one zero, their energies agreed within 0.13 meV per atom in nine of ten, but about one magnetic run in fifty ended in another state."}, "notes": ["A learned potential took the relaxation's first steps, and DFT finished it. No distortion of lower symmetry was looked for, except any that an order of spins or orbitals brings, so the crystal may be unstable against one.", "The hull is built from a list of measured and predicted phases of these elements, in the same method. Most of those were relaxed by a learned potential and then loosely by DFT, which in a few left the potential's cell as it was.", "The formation energy leaves out zero-point energy, which matters with so much hydrogen.", "The cohesive energy is relative to free atoms, and not to free molecules.", "An organic compound can lie far above the hull and still keep, since its bonds change only over high barriers.", "The groups are judged by their atoms' distances, and leave out bonds to metals.", "A label such as C1 counts that element's sites, in the structure's order.", "Our list of phases has no other structure of this formula, so none was compared.", "In a crystal of molecules, the gap in r²SCAN+rVV10 was typically 35 to 45% narrower than by G₀W₀ in our tests."], "structure": {"cell": {"a": 7.735, "b": 9.922, "c": 10.523, "alpha": 87.45, "beta": 76.21, "gamma": 81.11}, "sites": [["C", "2i", 0.0055, 0.1797, 0.0559], ["C", "2i", 0.0391, 0.2944, 0.9786], ["C", "2i", 0.1133, 0.1326, 0.1423], ["C", "2i", 0.161, 0.519, 0.6723], ["C", "2i", 0.1795, 0.363, 0.9874], ["C", "2i", 0.1962, 0.3788, 0.6514], ["C", "2i", 0.2547, 0.2027, 0.1525], ["C", "2i", 0.2864, 0.318, 0.0746], ["C", "2i", 0.2956, 0.588, 0.6926], ["C", "2i", 0.3659, 0.3071, 0.6517], ["C", "2i", 0.467, 0.5178, 0.689], ["C", "2i", 0.4965, 0.6226, 0.3309], ["H", "2i", 0.0452, 0.6693, 0.0885], ["H", "2i", 0.0285, 0.5745, 0.6724], ["H", "2i", 0.1054, 0.8728, 0.9502], ["H", "2i", 0.0911, 0.3253, 0.6354], ["H", "2i", 0.205, 0.4523, 0.9268], ["H", "2i", 0.2692, 0.6971, 0.7086], ["H", "2i", 0.3953, 0.3722, 0.0815], ["H", "2i", 0.4271, 0.4266, 0.3003], ["P", "2i", 0.0738, 0.9799, 0.2419], ["P", "2i", 0.1653, 0.0598, 0.4043], ["P", "2i", 0.2719, 0.7163, 0.3373], ["P", "2i", 0.3024, 0.8691, 0.4764], ["P", "2i", 0.3231, 0.8381, 0.1525], ["P", "2i", 0.3929, 0.1424, 0.2685], ["P", "2i", 0.4142, 0.1228, 0.6286], ["P", "2i", 0.4541, 0.0506, 0.8257]], "relaxed_in": "r²SCAN+rVV10", "before_relaxation": {"source": "a measured one from the Crystallography Open Database", "space_group": "P-1", "cell": {"a": 7.721, "b": 10.015, "c": 10.567, "alpha": 87.31, "beta": 76.29, "gamma": 80.7}, "sites": [["C", "2i", 0.0056, 0.1806, 0.0572], ["C", "2i", 0.041, 0.2936, 0.9792], ["C", "2i", 0.1137, 0.1336, 0.1433], ["C", "2i", 0.164, 0.5175, 0.6702], ["C", "2i", 0.1821, 0.3607, 0.9877], ["C", "2i", 0.1966, 0.3794, 0.6504], ["C", "2i", 0.2559, 0.2016, 0.1536], ["C", "2i", 0.2887, 0.3151, 0.0752], ["C", "2i", 0.2995, 0.5845, 0.6903], ["C", "2i", 0.3667, 0.3064, 0.6511], ["C", "2i", 0.4712, 0.514, 0.6867], ["C", "2i", 0.4939, 0.6255, 0.3321], ["H", "2i", 0.0318, 0.6749, 0.0803], ["H", "2i", 0.0482, 0.567, 0.67], ["H", "2i", 0.0918, 0.8641, 0.9483], ["H", "2i", 0.1037, 0.3343, 0.6364], ["H", "2i", 0.2057, 0.4375, 0.9339], ["H", "2i", 0.2745, 0.679, 0.7065], ["H", "2i", 0.3843, 0.3615, 0.0815], ["H", "2i", 0.4355, 0.4392, 0.3028], ["P", "2i", 0.0729, 0.9826, 0.244], ["P", "2i", 0.1656, 0.0609, 0.4047], ["P", "2i", 0.2691, 0.721, 0.3387], ["P", "2i", 0.3018, 0.8706, 0.4765], ["P", "2i", 0.3215, 0.8414, 0.1548], ["P", "2i", 0.3941, 0.1407, 0.2701], ["P", "2i", 0.4145, 0.123, 0.6276], ["P", "2i", 0.4544, 0.0509, 0.8236]]}}, "values": {"formation_energy_eV_per_atom": 0.06, "energy_above_hull_meV_per_atom": 152, "cohesive_energy_eV_per_atom": 4.92, "band_gap_eV": 2.19, "gap_is_direct": false, "least_direct_gap_eV": 2.21, "density_g_per_cm3": 1.71, "volume_Å3_per_atom": 13.84, "magnetic_order": "none", "covalent_groups_of_non_metals_per_formula_unit": {"C12H8P8": 1}, "dimensions_of_bonding": 0, "is_polar": false, "nearest_neighbours_Å": {"C–H": 1.08, "C–C": 1.39, "C–P": 1.82, "P–P": 2.22}, "neighbours": {"C1, C2, C4, C5, C6, C8, C9 and C11": "1 H at 1.08 to 1.09 Å and 2 C at 1.39 to 1.40 Å (C–C–C 120°)", "C3, C7, C10 and C12": "2 C at 1.39 to 1.41 Å (119 to 120° apart) and 1 P at 1.82 to 1.83 Å", "H1, H2, H3, H4, H5, H6, H7 and H8": "1 C at 1.08 to 1.09 Å", "P1, P3, P6 and P7": "1 C at 1.82 to 1.83 Å and 2 P at 2.22 to 2.24 Å", "P2, P4, P5 and P8": "3 P at 2.22 to 2.25 Å"}, "lowest_mixture_of_other_formulas": [{"formula": "CH4", "space_group": "I-43m", "share_of_atoms": 0.357, "formation_energy_eV_per_atom": -0.258, "structure_is_from": "the Materials Project"}, {"formula": "C", "share_of_atoms": 0.357}, {"formula": "P", "share_of_atoms": 0.286}], "energy_above_that_mixture_meV_per_atom": 152}, "measured": ["Measured at 100 K: a = 7.721 Å, b = 10.015 Å, c = 10.567 Å, α = 87.31°, β = 76.29° and γ = 80.70° (Butts et al., Chemical communications (Cambridge, England), 2008; COD 7102899). The relaxed volume is 1.1% smaller. In the measured cell, the relaxed fractional coordinates put every atom but H within 0.05 Å of its measured place, and every H within 0.18 Å. A measured place of H is often rough, above all where it was found with X-rays, which hardly see H and put it too near the atom that it is bonded to."], "notes_on_the_results": {"notes": ["The strongest bonds, judged by their lengths, form separate C₁₂H₈P₈ groups, and the shortest contact between those is H–H at 2.46 Å. Between atoms other than H it is P–P at 3.21 Å.", "The formation energy is relative to graphite, H₂ molecules and black P (measured enthalpies usually start from red P or else from white P, which lies higher).", "No moments survive from a start with parallel spins.", "The band gap is indirect, from Γ to the zone-boundary point k = (0.5, 0, 0.5). The least direct gap lies at the zone-boundary point k = (0.5, 0, 0.5). Here k is in the reciprocal axes of the conventional cell."]}, "run_times": {"relaxation_and_ground_state": ["The learned potential PET-MAD, first guess at the structure, which DFT may not use (56 atoms): 34 s on 4 vCPUs (Intel Xeon).", "r²SCAN+rVV10 single point (56 atoms, 12 k-points, spin-polarised): 13 s on 16 vCPUs (AMD EPYC).", "r²SCAN+rVV10 relaxation, 2 runs (56 atoms): 23 s (60 k-points, 2 steps) and 26 s (12 k-points, 12 steps) on 16 vCPUs (AMD EPYC).", "r²SCAN+rVV10 single point with band energies, 3 runs (56 atoms, 12 k-points): from 9 s (bands at 15 k-points) to 26 s (bands at 65 k-points) on 16 vCPUs (AMD EPYC), summing to 58 s.", "Together these used 34 vCPU-minutes."]}}